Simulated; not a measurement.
{"formula": "Mg3InGa8", "space_group": "P3m1", "property": "Bader charges", "method": {"name": "r²SCAN, with Bader's analysis of the density", "program": "our DFT code", "known_error": "In our tests on over 100 crystals, our DFT code's and VASP's mean charges of an element differed by 0.01 e in the median, and by about 0.3 e at most, in perchlorates, where our DFT code's match a calculation with all the electrons."}, "notes": ["Sites are numbered by element in the order of the structure's list, and are given only where an element's atoms differ by 0.05 e or more.", "A Bader charge is not an oxidation state: in a salt it's usually smaller, and in an alloy it also counts how the atoms share the space.", "Our own script averages the atoms' charges, and gives any maximum of the density on a bond between two like atoms of a non-metal or metalloid to those atoms.", "Electrons between the atoms, as in an electride, count as an atom's unless the density has a maximum there."], "structure": {"cell": {"a": 5.726, "c": 8.068}, "sites": [["Mg", "1a", 0, 0, 0], ["Mg", "1a", 0, 0, 0.372], ["Mg", "1b", "1/3", "2/3", 0.5016], ["In", "1b", "1/3", "2/3", 0.8685], ["Ga", "1c", "2/3", "1/3", 0.4423], ["Ga", "1c", "2/3", "1/3", 0.9357], ["Ga", "3d", 0.4924, 0.5076, 0.1903], ["Ga", "3d", 0.8442, 0.1558, 0.6857]], "relaxed_in": "r²SCAN", "starting_structure": "a calculated one from the Alexandria database"}, "values": {"mean_charges_e": {"Mg": 1.44, "In": -0.06, "Ga": -0.53}, "charges_of_unlike_sites_e": {"Mg1": 1.38, "Mg2": 1.42, "Mg3": 1.52, "Ga1": -0.38, "Ga2": -0.24, "Ga3": -0.63, "Ga4": -0.58}, "mean_basin_volumes_Å3": {"Mg": 8.4, "In": 24.9, "Ga": 22.4}}, "ground_state": {"method": "r²SCAN", "program": "our DFT code", "energy_above_hull_meV_per_atom": 125, "magnetic_order": "none"}, "run_times": {"this_property": ["Our DFT code, r²SCAN single point with Bader charges (12 atoms, 450 k-points): 77 s on 4 vCPUs (Intel Xeon)."]}}